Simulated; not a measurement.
{"formula": "RbLuP2O7", "space_group": "P2_1/c", "property": "Bader charges", "method": {"name": "r²SCAN, with Bader's analysis of the density", "program": "our DFT code", "known_error": "In our tests on over 100 crystals, our DFT code's and VASP's mean charges of an element differed by 0.01 e in the median, and by about 0.3 e at most, in perchlorates, where our DFT code's match a calculation with all the electrons."}, "notes": ["Sites are numbered by element in the order of the structure's list, and are given only where an element's atoms differ by 0.05 e or more.", "A Bader charge is not an oxidation state: in a salt it's usually smaller, and in an alloy it also counts how the atoms share the space.", "Our own script averages the atoms' charges, and gives any maximum of the density on a bond between two like atoms of a non-metal or metalloid to those atoms.", "The remaining notes are on the crystal's structure and ground state.", "The gap in r²SCAN is typically 20 to 30% too narrow, by our tests."], "values": {"mean_charges_e": {"Rb": 0.91, "Lu": 2.33, "P": 3.88, "O": -1.57}, "charges_of_unlike_sites_e": {"O1": -1.57, "O2": -1.57, "O3": -1.56, "O4": -1.61, "O5": -1.57, "O6": -1.57, "O7": -1.56}, "mean_basin_volumes_Å3": {"Rb": 27.4, "Lu": 11.9, "P": 2.8, "O": 17.3}}, "structure": {"cell": {"a": 7.693, "b": 10.798, "c": 8.637, "beta": 105.54}, "sites": [["Rb", "4e", 0.1868, 0.1792, 0.0594], ["Lu", "4e", 0.2345, 0.5977, 0.2542], ["P", "4e", 0.1305, 0.5997, 0.8199], ["P", "4e", 0.4361, 0.6371, 0.6878], ["O", "4e", 0.0075, 0.5015, 0.7205], ["O", "4e", 0.0777, 0.7285, 0.7514], ["O", "4e", 0.1421, 0.5917, 0.9961], ["O", "4e", 0.3301, 0.569, 0.803], ["O", "4e", 0.3287, 0.6094, 0.5172], ["O", "4e", 0.3779, 0.0786, 0.7681], ["O", "4e", 0.4485, 0.7263, 0.2314]], "relaxed_in": "r²SCAN", "starting_structure": "a calculated one from the Materials Project"}, "ground_state": {"method": "r²SCAN", "program": "our DFT code", "energy_above_hull_meV_per_atom": 0, "magnetic_order": "none"}, "notes_on_the_results": {"notes": ["The basins leave out 4% of the cell, where the density is under 0.001 electrons per bohr³."]}, "run_times": {"this_property": ["Our DFT code, r²SCAN single point with Bader charges (44 atoms, 60 k-points): 43 s on 16 vCPUs (AMD EPYC)."]}}